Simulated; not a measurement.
{"step": "Rh(CH2CHCH2)(CO)2* → Rh(CH2CHCH)(CO)2* + H*", "face": "Rh(211)", "about": "Part of a network of reactions for the thermal atomic layer deposition of Rh on itself. The slab was cut from the crystal at rev-vdW-DF2's lattice (a = 3.811 Å), and is 8.4 Å thick, with its lowest 50% of atoms held. It has (111) terraces three atoms wide, between (100) steps. In rev-vdW-DF2's tests of this slab with Cl, CO and an adatom, a finer k-mesh than the energies' moved an energy of adsorption by up to 0.02 eV (1.3%), a wider cell (where the site was the same) by 0.006 eV (0.4%), and more held layers by 0.03 eV (1.7%), where the percentages are of those energies' mean size. The clean slab has no moment in rev-vdW-DF2, but r²SCAN+rVV10 has a magnetic state that is 2 meV an atom lower, which isn't used.", "method": "Plane-wave PAW DFT in our DFT code. rev-vdW-DF2 made the structures and vibrations, from starts that learned potentials proposed, and r²SCAN+rVV10, optB88-vdW and RPBE are single points on those structures. optB88-vdW is close kin to rev-vdW-DF2, so their agreement shows little, and RPBE has no dispersion, so it binds large fragments too weakly. A star marks what is adsorbed. Each fragment is alone in its cell on a clean face, where a film that grows is crowded and rough. Energies are electronic, with no zero-point energy unless they say so. The slab is Rh72, with its lowest 36 atoms held, in a cell of 1.07 nm² by 25 Å, with a dipole correction. Its k-mesh is 2×2 shifted for structures and 3×3 for energies, which are extrapolated from a Gaussian smearing of 0.2 eV. Each energy had a search for lower electronic states. rev-vdW-DF2's also tested for a magnet, and the other methods have spin only where it found one. Wavenumbers are with the slab held still, so by the reduced mass the stretch of a bond to one of its atoms is too low, by up to about half where that atom is much the lighter. Reactants and products are each at their lowest found, and apart, from runs that aren't among those timed here. For a metal complex that any cycle doses, a whole silane, H2, O2, O3 and N2O, that is only among the forms in which it lands from the gas. Free molecules and solids were relaxed in rev-vdW-DF2 too, in cells and meshes of their own, and each method has one cutoff for them and the slab. Atoms count as bonded within 1.22 times the sum of their covalent radii plus 0.1 Å, and hollows of different stacking aren't told apart.", "search": "The learned potential PET-MAD began 18 scans and 40 guesses with the bonds half made, and refined the lowest, which it also tried at 24 other places. Another learned potential climbed from 32 copies of the lowest tops. DFT tried 3 of the lowest paths, and a lower one may exist. Moves between sites and conformers are taken to be faster than the step. One calculator jumped between all these structures, which is the likely cause of any warning on its trajectory's energy.", "known_errors": ["Against 15 barriers of small molecules on Ru, Rh, Ir and NiAl, derived from measurements (three are those of functionals that match molecular beams, one of them RPBE), the mean absolute error was 0.41 eV (46% of the mean size) in rev-vdW-DF2, 0.50 (55%) in r²SCAN+rVV10, 0.35 (39%) in optB88-vdW and 0.16 (18%) in RPBE. On average rev-vdW-DF2 put the 7 from the gas 0.56 eV (77%) too low, the 5 splittings on the surface 0.29 eV (31%) too low and the 3 recombinations 0.28 eV (22%) too high. In rev-vdW-DF2, 29 differences between them of over 0.2 eV (0.87 on average) were 58% off, and 86% had the right sign. So rev-vdW-DF2 missed our pass mark (0.2 eV and 25%, with differences under 50% off and 85% right in sign). RPBE met it. Trends between faces are barely tested. No measured case had a halogen, a precursor or a large ligand, or was on Mo or a silicide.", "In all 26 whole reactions that were checked against tabulated enthalpies (of metal halides, carbonyls and RuO₄), all four methods put the way from the gaseous precursor to the film too far uphill, by a mean 1.6 to 1.9 eV a molecule (47% to 57% of the mean size). Their spread doesn't show this error, and how it's shared among the steps is unknown.", "A random 162 steps were searched again on PET-MAD alone, about three times as hard and from another seed. In rev-vdW-DF2 its top was over 0.1 eV lower (about 14% of a typical barrier) in 24, and that much higher in 11. Only 10 of the lower ones were converged saddles that lead to the products, and those were at most 0.5 eV lower.", "As a test of the program alone, VASP made r²SCAN+rVV10 single points on the same structures for 1099 steps of smaller fragments without spin. Its barriers differed from our DFT code's by a mean 0.004 eV (0.6% of their mean size), and by at most 0.03."], "outcome": "The top is a saddle that was converged on DFT's forces, with a negative curvature along its mode. DFT relaxations from its two sides gave the structures before and after it. Those could stop at 0.05 eV/Å, so either may be a shelf and no true minimum.", "top_above_the_reactants_eV": {"rev-vdW-DF2": 0.38, "r²SCAN+rVV10": 0.4, "optB88-vdW": 0.41, "RPBE": 0.44, "range": "0.06 eV, 15% of their mean size (0.03 eV without RPBE)"}, "top_above_the_free_molecule_eV": {"rev-vdW-DF2": -3.91, "r²SCAN+rVV10": -4.5, "optB88-vdW": -3.76, "RPBE": -1.86, "range": "2.64 eV, 75% of their mean size (0.74 eV without RPBE)", "signs": "agree"}, "reaction_energy_eV": {"rev-vdW-DF2": -0.11, "r²SCAN+rVV10": -0.14, "optB88-vdW": -0.1, "RPBE": -0.05, "range": "0.09 eV, of values near zero (0.04 eV without RPBE)", "signs": "agree"}, "rates": {"about": "By transition-state theory, at kT/h over the highest in free energy of the top and the two sides, with no tunnelling, diffusion or count of equivalent paths. Where two fragments meet, a constant is per site, and is to be multiplied by both coverages. The adsorbate's atoms vibrate harmonically on a rigid slab, with imaginary modes and those under 50 cm⁻¹ raised to that, which understates the entropy of what is loosely bound.", "°C": [200, 300, 400], "forward": {"rev-vdW-DF2_zero_point_change_to_the_top_eV": -0.11, "rev-vdW-DF2_prefactor_over_the_top_at_300_°C_per_s": "3.3e+12", "log10_rate_constant_per_s": {"rev-vdW-DF2": [9.6, 10.2, 10.6], "r²SCAN+rVV10": [9.4, 10.0, 10.4], "optB88-vdW": [9.3, 9.9, 10.4], "RPBE": [9.0, 9.7, 10.2], "range": [0.6, 0.5, 0.4], "range_without_RPBE": [0.3, 0.3, 0.2]}}, "backward": {"rev-vdW-DF2_zero_point_change_to_the_top_eV": 0.0, "rev-vdW-DF2_prefactor_over_the_top_at_300_°C_per_s": "8.1e+12", "log10_rate_constant_per_s": {"rev-vdW-DF2": [7.6, 8.5, 9.2], "r²SCAN+rVV10": [7.1, 8.1, 8.9], "optB88-vdW": [7.5, 8.4, 9.1], "RPBE": [7.6, 8.6, 9.3], "range": [0.5, 0.5, 0.4], "range_without_RPBE": [0.5, 0.4, 0.3]}}, "from_the_gas": {"about": "Of an ideal gas that is trapped at every collision, and then either leaves or takes this step, on 15 sites a nm².", "collisions_per_site_and_s_at_10_Pa": [5700.0, 5200.0, 4800.0], "log10_chance_per_collision": {"rev-vdW-DF2": [0.0, 0.0, 0.0], "r²SCAN+rVV10": [0.0, 0.0, 0.0], "optB88-vdW": [0.0, 0.0, 0.0], "RPBE": [0.0, 0.0, 0.0], "range": [0.0, 0.0, 0.0], "range_without_RPBE": [0.0, 0.0, 0.0]}}}, "in_rev-vdW-DF2": {"apart": {"Rh(CH2CHCH2)(CO)2*": "Rh to 5 Rh; C to 2 Rh; H to 1 Rh; C to 1 Rh (×3)", "Rh(CH2CHCH)(CO)2*": "Rh to 5 Rh; C to 2 Rh; C to 1 Rh (×2)", "H*": "H to 2 Rh"}, "along_the_path": {"before": {"eV_against_the_top_on_the_structures_mesh": -0.38, "parting_C7–H8_Å": 1.15, "bonded": "Rh to 5 Rh; C to 2 Rh; H to 1 Rh; C to 1 Rh (×2)"}, "top": {"eV_against_the_top_on_the_structures_mesh": 0.0, "parting_C7–H8_Å": 1.64, "bonded": "Rh to 5 Rh; C to 2 Rh; H to 1 Rh; C to 1 Rh (×2)"}, "after": {"eV_against_the_top_on_the_structures_mesh": -0.53, "parting_C7–H8_Å": 2.79, "bonded": "Rh to 5 Rh; C to 2 Rh; H to 2 Rh; C to 1 Rh (×2)"}}, "at_the_top": {"bonds_to_the_slab_Å": {"Rh1–Rh(s)": [2.68, 2.7, 2.71, 2.76, 2.77], "C7–Rh(s)": [2.06, 2.08], "H8–Rh(s)": [1.62], "C10–Rh(s)": [2.01], "C12–Rh(s)": [2.0]}, "own_bonds_Å": {"Rh1–C2": 2.21, "Rh1–C5": 2.29, "C2–C5": 1.41, "C5–C7": 1.47, "Rh1–C10": 2.02, "C10–O11": 1.18, "Rh1–C12": 2.02, "C12–O13": 1.18}, "bader_charge_e": -0.36, "bader_charges_e": {"Rh1": 0.3, "C2": -0.08, "C5": -0.06, "C7": -0.21, "C10": 0.83, "O11": -1.08, "C12": 0.82, "O13": -1.1}, "work_function_eV": {"clean": 5.15, "with_it": 5.16}, "d_band_centre_of_the_bonded_atoms_when_clean_eV": -1.73, "largest_move_of_a_slab_atom_Å": 0.21, "wavenumbers_cm-1": "792i 37 50 87 105 138 153 175 202 210 270 324 348 360 373 376 388 399 407 432 501 588 753 840 891 921 951 1083 1146 1201 1359 1463 1778 1808 1857 2941 3017 3040 3130", "structure_Å": "Rh1 0.00 0.00 0.94; C2 0.63 -0.74 2.92; H3 -0.24 -1.16 3.44; H4 1.14 0.07 3.44; C5 1.32 -1.54 2.00; H6 2.32 -1.23 1.67; C7 0.86 -2.88 1.60; H8 2.22 -3.80 1.63; H9 0.28 -3.41 2.37; C10 -1.84 0.21 1.72; O11 -2.34 0.66 2.69; C12 0.85 1.77 1.44; O13 1.03 2.43 2.40; Rh(s) -1.11 1.01 -1.38; Rh(s) 1.00 -0.72 -1.45; Rh(s) 1.31 1.87 -0.51; Rh(s) -2.54 -0.73 0.09; Rh(s) -0.44 -2.52 0.04; Rh(s) 1.70 -4.08 0.12"}}, "run_times": ["a search for a fragment's poses with the learned potential PET-MAD (85 atoms): 1,250 s on 16 vCPUs (AMD EPYC).", "a search for a step's saddles with the learned potential PET-MAD (85 atoms): 883 s on 16 vCPUs (AMD EPYC).", "rev-vdW-DF2 search for a saddle and its ends in our DFT code, with the learned potential PET-MAD choosing the steps (85 atoms): 1,125 s on 16 vCPUs (AMD EPYC).", "rev-vdW-DF2 relaxation of a slab in our DFT code (72 atoms): 34 s on 16 vCPUs (AMD EPYC).", "rev-vdW-DF2 single point on a slab in our DFT code, with a search for lower electronic states, 3 runs (72 to 85 atoms): 25 to 455 s each on 16 vCPUs (AMD EPYC, Intel Xeon).", "r²SCAN+rVV10 single point on a slab in our DFT code, with a search for lower electronic states, 2 runs (72 to 85 atoms): 122 to 386 s each on 16 vCPUs (AMD EPYC, Intel Xeon).", "optB88-vdW single point on a slab in our DFT code, with a search for lower electronic states, 2 runs (72 to 85 atoms): 38 to 79 s each on 16 vCPUs (AMD EPYC).", "RPBE single point on a slab in our DFT code, with a search for lower electronic states, 2 runs (72 to 85 atoms): 29 to 86 s each on 16 vCPUs (AMD EPYC).", "searches for saddles and their ends with a learned potential, and not DFT (85 atoms): 38 s on one shared H100.", "rev-vdW-DF2 force constants of an adsorbate by finite differences in our DFT code, 3 runs (85 atoms): 507 to 1,296 s each on 16 vCPUs (AMD EPYC, Intel Xeon)."]}